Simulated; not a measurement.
{"formula": "La4Ir6O19", "space_group": "I23", "property": "a calculation that gave no result", "of": {"calculation": "magnetocrystalline anisotropy", "settings": {"functional": "r2SCAN", "self-consistent": true}}, "method": {"name": "magnetocrystalline anisotropy, for the crystal as relaxed in r²SCAN", "program": "dft"}, "notes": ["The remaining notes are on the crystal's structure and ground state.", "With spin–orbit coupling a gap in r²SCAN is usually too narrow, so it needn't be nearer the real one than the gap without.", "The magnetic orders were compared without spin–orbit coupling, which is strong on Ir, and can change which is lowest.", "r²SCAN can choose the wrong magnetic order, or give one to a crystal that really has none."], "caution": "The crystal's structure or ground state is in some doubt; see the notes after the results.", "structure": {"cell": {"a": 9.064}, "sites": [["La", "8c", 0.158, 0.158, 0.158], ["Ir", "12e", 0.1483, 0.5, 0], ["O", "2a", 0, 0, 0], ["O", "12d", 0.3313, 0, 0], ["O", "24f", 0.0214, 0.2849, 0.6651]], "relaxed_in": "r²SCAN", "starting_structure": "a calculated one from the Alexandria database"}, "ground_state": {"method": "r²SCAN", "program": "dft", "energy_above_hull_meV_per_atom": 19, "magnetic_order": "ferrimagnetic"}, "notes_on_the_results": {"notes": ["The anisotropy is not settled, since with spin–orbit coupling it is left with under 0.1 eV of gap. The finest k-mesh has 45 points, with a smearing of 0.05 eV.", "The remaining notes are on the crystal's structure and ground state.", "Against the structure on which the magnetic orders were first compared, the lowest one's relaxation shifts atoms by up to 0.08 Å.", "Without a U, the gap in r²SCAN of a compound with moments on an open d shell can be several times too narrow."]}, "run_times": {"this_calculation": ["r²SCAN single point with force-theorem magnetic anisotropy, stopped by an error (29 atoms, 45 k-points, spin-polarised): 1.7 min on 16 vCPUs (AMD EPYC).", "r²SCAN single point (29 atoms, 45 k-points, spin-polarised): 47 s on 16 vCPUs (AMD EPYC).", "pymatgen, Ewald sums of magnetic dipoles: 1 s on 4 vCPUs (AMD EPYC).", "r²SCAN+SOC single point (29 atoms, 45 k-points): 3.0 min on 16 vCPUs (AMD EPYC).", "Together these used 87 vCPU-minutes."]}}